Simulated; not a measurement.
{"formula": "Na2UNbO6", "space_group": "P4mm", "property": "effective masses", "method": {"name": "r²SCAN+U without spin–orbit coupling or phonons, as the bare bands' conductivity masses, averaged over each edge's carriers at 300 K", "program": "The DFT code and BoltzTraP2 26.3.1"}, "notes": ["A carrier's mass is the harmonic mean over directions.", "The distance to the next band is the least at one k-point, among the states within 0.1 eV of the edge.", "The masses are averaged over magnetic domains.", "The moments are held in their order, which a real crystal may have lost at 300 K. Another order, even of nearly the same energy, can halve or double a heavy mass.", "Values are capped at 50 mₑ. A heavier mass is only rough, and the interpolation's noise can make it far too light.", "These masses can depend strongly on the U, and with the same U two codes differed by a quarter in one of our tests. Real carriers in such a crystal may hop as small polarons, which are left out.", "In reality an actinide's 5f bands are much changed by spin–orbit coupling and by correlation, which are left out, so the figures for any edge that is made of them are only a rough guide.", "The remaining notes are on the crystal's structure and ground state.", "The ground state's moments on uranium are the spins alone, without the orbital moments that spin–orbit coupling brings. The real moments on uranium, and their order, may be quite different, or they may vanish.", "In our tests on UO₂, CeO₂ and CeF₃, the gap in r²SCAN+U was about 1 to 3 eV too narrow (against the measured gaps in Chen and Kaltsoyannis, J. Phys. Chem. C 126, 11426, 2022; Lukens et al., Chemical Science, 2023; and Itoh et al., Journal of Luminescence, 2009).", "With spin–orbit coupling a gap in r²SCAN+U is usually too narrow, so it needn't be nearer the real one than the gap without.", "r²SCAN+U can choose the wrong magnetic order, or give one to a crystal that really has none."], "caution": "Some of these results are doubtful; see the notes after them.", "values": {"electron_mass_mₑ": 4.5, "electron_masses_by_direction_mₑ": {"in the ab plane": 3.2, "along c": 25}, "electron_density_of_states_mass_mₑ": 9.9, "effective_density_of_conduction_states_at_300_K_per_cm3": 7.8e+20, "distance_to_the_next_conduction_band_of_its_spin_eV": 0.0, "hole_mass_mₑ": "over 50", "hole_masses_by_direction_mₑ": {"in the ab plane": "over 50", "along c": "over 50"}, "hole_density_of_states_mass_mₑ": 32, "effective_density_of_valence_states_at_300_K_per_cm3": 4.6e+21, "distance_to_the_next_valence_band_of_its_spin_eV": 1.05}, "structure": {"cell": {"a": 5.771, "c": 4.259}, "sites": [["Na", "2c", 0.5, 0, 0], ["U", "1a", 0, 0, 0.392], ["Nb", "1b", 0.5, 0.5, 0.4422], ["O", "1a", 0, 0, 0.8882], ["O", "1b", 0.5, 0.5, 0.866], ["O", "4d", 0.2614, 0.2614, 0.3576]], "relaxed_in": "r²SCAN+U (U = 1 eV on uranium)", "starting_structure": "a calculated one from the Alexandria database"}, "ground_state": {"method": "r²SCAN+U", "program": "dft", "energy_above_hull_meV_per_atom": 58, "magnetic_order": "antiferromagnetic"}, "notes_on_the_results": {"notes": ["Holes: 220 mₑ in the ab plane and 3100 along c, with a harmonic mean of 320. Their density-of-states mass, with all bands and valleys, is 32.1 mₑ. At the edge's own wavevector, the next band of its spin lies 1.27 eV lower. Among the states within 0.1 eV of the edge, that vertical distance falls to about 1.05 eV.", "The magnetic cell is twice as large as the crystal's primitive cell. That folds the bands, so the next band can be the same one, brought from another wavevector."], "on_the_method": {"known_error": "We have no test on magnets or on bands as narrow as its electrons' and holes', whose masses depend strongly on the functional and the U, and whose real carriers often hop as small polarons."}}, "run_times": {"this_property": ["r²SCAN+U single point with band energies, 5 runs (20 atoms, 192 k-points, spin-polarised): from 1.8 min (bands at 42 k-points) to 4.4 min (bands at 254 k-points) on 16 vCPUs (Intel Xeon), summing to 16 min.", "BoltzTraP2, band interpolation and Boltzmann transport (20 atoms, 14 bands, 516 irreducible k-points): 6 s on 4 vCPUs (AMD EPYC).", "Together these used 4.2 vCPU-hours."]}}